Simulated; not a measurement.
{"formula": "BaPtZnSn2", "space_group": "P4/nmm", "property": "vacancy", "of": {"defect": "Zn vacancy", "charge": 0}, "method": {"name": "r²SCAN supercell, relaxed in a fixed cell", "program": "dft", "known_error": "In 25 pure metals the vacancy's energy was 0.3 eV from the measured one on average and up to 1.1 eV off; no alloy or metallic compound was checked, and of magnetic compounds only two oxides, whose O vacancies were 0.3 and 0.9 eV too high."}, "notes": ["It is in a supercell of 50 atoms that repeats every 10.6 Å.", "In the compound the chemical potential of Zn is at most its element's, and wherever it is lower, the vacancy costs less by as much.", "The values leave out spin–orbit coupling."], "caution": "Some of these results are doubtful; see the notes after them.", "structure": {"origin_choice": 2, "cell": {"a": 4.729, "c": 11.114}, "sites": [["Ba", "2c", 0.25, 0.25, 0.2479], ["Pt", "2c", 0.25, 0.25, 0.6196], ["Zn", "2a", 0.75, 0.25, 0], ["Sn", "2b", 0.75, 0.25, 0.5], ["Sn", "2c", 0.25, 0.25, 0.8629]], "relaxed_in": "r²SCAN", "starting_structure": "a guess, made by putting other elements into another crystal's structure, and relaxing or resizing it with learned potentials"}, "values": {"formation_energy_with_its_atom_put_in_its_element_eV": 0.63, "the_same_with_no_atom_moved_eV": 0.74, "element_as": "hcp Zn (space group P6_3/mmc)", "change_of_net_moment_muB": 0.0}, "ground_state": {"method": "r²SCAN", "program": "dft", "energy_above_hull_meV_per_atom": 0, "magnetic_order": "none"}, "notes_on_the_results": {"notes": ["The energy with no atom moved is rough, since it adds the gain by relaxing as found on the relaxation's coarser k-points.", "Relaxing moves the nearest atoms: 4 Sn by 0.08 Å outwards; 4 Zn by 0.04 Å inwards.", "The final run's finer k-points raised the vacancy's energy by 0.09 eV, which is included. A learned potential (PET-OMat) gave DFT its first guess, and found no other low minimum by pushing the atoms around this vacancy."]}, "run_times": {"this_property": ["The learned potential PET-OMat, relaxations of a supercell with a vacancy (49 atoms, 1 defect position): 43 s on 16 vCPUs (AMD EPYC).", "r²SCAN relaxation in a fixed cell, 2 runs (18 k-points, 4 steps): 57 s (50 atoms) and 1.7 min (49 atoms) on 16 vCPUs.", "r²SCAN single point, 5 runs: from 26 s (49 atoms, 18 k-points) to 5.0 min (49 atoms, 120 k-points) on 16 vCPUs, summing to 9.4 min.", "r²SCAN single point (10 atoms, 90 k-points): 20 s on 4 vCPUs (Intel Xeon).", "Together these used 3.4 vCPU-hours.", "Its runs, timed or not, include those on the perfect crystal, but not any shared ones behind its element's energy."]}}